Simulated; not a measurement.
{"formula": "Li2CdSiS4", "space_group": "Pmn2_1", "property": "point defect", "of": {"defect": "P on Si's site"}, "method": {"name": "HSE06 supercell at one k-point, with the atoms held where r²SCAN left them after a search in PBEsol, and corrected for its size", "program": "VASP 6.6.1, with our DFT code for the band gap and the permittivities, and pydefect 0.10.1 for the correction"}, "notes": ["Charges from +1 to −3 were calculated, in a supercell of 64 atoms whose images lie 12.0 Å apart. There, at one mean-value k-point, away from Γ, VASP relaxed 20 defect structures with PBEsol, and then, with r²SCAN, the best at each charge that the defect held. A relaxation stops, often at its first step in the second functional, once it is predicted to gain under 4 meV more in the first or 8 meV in the second, and that gain is counted. One that runs out of steps may have up to 50 meV left. The size correction (after Kumagai and Oba) uses a static permittivity of 6.3 to 8.1 by axis.", "Only the nearest neighbours are listed, so longer bonds may be left out.", "The remaining notes are on the crystal's structure and ground state.", "The gap in r²SCAN is typically 20 to 30% too narrow, by our tests."], "caution": "Some of these results are doubtful; see the notes after them.", "structure": {"cell": {"a": 7.662, "b": 6.801, "c": 6.342}, "sites": [["Li", "4b", 0.2457, 0.1702, 0], ["Cd", "2a", 0, 0.3554, 0.4998], ["Si", "2a", 0, 0.6756, 1.0006], ["S", "2a", 0, 0.3761, 0.903], ["S", "2a", 0, 0.6947, 0.3361], ["S", "4b", 0.223, 0.8282, 0.8825]], "relaxed_in": "r²SCAN", "starting_structure": "a calculated one from the Open Quantum Materials Database"}, "values": {"host_band_gap_eV": 3.87, "stable_charges": [1, -1], "transition_levels": [{"charges": "+1/-1", "above_valence_band_eV": 2.95, "below_conduction_band_eV": 0.92}]}, "ground_state": {"method": "r²SCAN", "program": "our DFT code", "energy_above_hull_meV_per_atom": 0, "magnetic_order": "none"}, "notes_on_the_results": {"notes": ["VASP then ran HSE06 on four of the defect's structures and on the perfect cell, with the atoms held. Those are the states that were stable in r²SCAN or might become so, and the hybrid hasn't tested any other charge. The valence-band top is the perfect cell's highest level, moved by r²SCAN's step from its k-point to the true top, and the gap of 3.9 eV is HSE06's by our DFT code.", "As the Fermi level rises through the gap, the defect's charge goes from +1 to −1. (+1/−1) lies 2.95 eV above the valence-band top and 0.92 eV below the conduction-band bottom. It takes more than one electron at once (negative U), and there the charge 0 lies 0.20 eV higher.", "Counting from the valence-band top, the study from r²SCAN's energies, in the same gap, has (+1/−1) at 2.87 eV.", "At a charge of +1, it has 4 S at 2.05 Å, where Si had 4 S at 2.13 Å. At a charge of −1, it has 3 S at 2.09 to 2.12 Å, where Si had 4 S at 2.13 Å (of which 1 S is now 3.93 Å away), and lies 1.5 Å off the site, and one Cd atom has moved 1.2 Å towards the defect's site.", "HSE06 often makes so wide a gap too narrow, by a few tenths of an eV or, in the widest, by over 2 eV, so levels may lie further from one edge or both than is given, and one just inside the true gap may be missed."], "on_the_method": {"known_error": "Twenty donors' levels were 0.13 eV from measured ones on average, but the eight deeper than 0.1 eV were 0.3 off and the worst 1.2."}}, "run_times": {"this_property": ["Our DFT code, r²SCAN single point (16 atoms, 36 k-points): 9 s on 4 vCPUs (AMD EPYC 9R45).", "Our DFT code, HSE06 single point with band energies (16 atoms, 3×3×3 k-mesh, bands at 2 k-points): 56 s on 16 vCPUs (AMD EPYC).", "Our DFT code, r²SCAN single point with band energies (16 atoms, 64 k-points, bands at 4 k-points): 23 s on 4 vCPUs (AMD EPYC).", "Our DFT code, r²SCAN DFPT Γ-point phonons, permittivity and Born charges with their ground state (16 atoms, 36 k-points, further k-points of its own for the field's response): 6 s on one H100 GPU.", "pydefect, finite-size charge corrections, 24 runs: 1 to 3 s each on 4 vCPUs (AMD EPYC), summing to 49 s.", "Its runs, timed or not, include those on the perfect crystal, and the semilocal search for the defect's structures."]}}